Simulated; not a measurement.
{"formula": "BaSO4", "space_group": "Pnma", "property": "the elastic constants, and the bulk, shear and Young's moduli", "method": {"name": "small strains, starting from the crystal as relaxed in BEEF-vdW", "program": "VASP 6.6.1", "run_in": "BEEF-vdW", "as_run": ["VASP strained the relaxed crystal, in BEEF-vdW."], "in_general": "The cell is strained slightly along each independent direction, its atoms are relaxed, and the elastic constants are read from the stresses, in the ground state's own method and magnetic order. The moduli are Hill's means for a dense polycrystal at 0 K. They say how a perfect crystal gives at first, and nothing of when it yields or breaks. Our DFT code, VASP or ABINIT gives the forces and stresses, and our own scripts fit the constants to them. Outside our DFT code they also relax the atoms, and they correct VASP's stress for its cutoff."}, "notes": ["VASP strained the relaxed crystal, in BEEF-vdW."], "values": {"bulk_modulus_in_GPa": 47, "shear_modulus_in_GPa": 17, "Young's_modulus_in_GPa": 45}, "structure": {"cell": {"a": 9.027, "b": 5.595, "c": 7.302}, "sites": [["Ba", "4c", 0.1852, 0.25, 0.1571], ["S", "4c", 0.0627, 0.25, 0.6896], ["O", "4c", 0.1833, 0.25, 0.5505], ["O", "4c", 0.4139, 0.25, 0.8938], ["O", "8d", 0.08, 0.0329, 0.8094]], "relaxed_in": "BEEF-vdW", "starting_structure": "a measured one from the Crystallography Open Database"}, "notes_on_the_results": {"notes": ["Elastic constants in GPa (atoms relaxed under strains of about 1%, x along a and y in the plane of a and b): C₁₁ = 77.6, C₁₂ = 38.5, C₁₃ = 30.2, C₂₂ = 66.0, C₂₃ = 28.2, C₃₃ = 87.0, C₄₄ = 7.3, C₅₅ = 24.3, C₆₆ = 17.7.", "A polycrystal, by Hill's mean: bulk modulus 47.0 GPa, shear modulus 16.9 GPa, Young's modulus 45.3 GPa, Poisson's ratio 0.34."]}, "run_times": {"this_calculation": ["The learned potential PET-OMat, finite-difference Hessian to precondition DFT's relaxation, 7 runs (24 atoms): 10 to 14 s each on 4 vCPUs (Intel Xeon), summing to 85 s.", "VASP, BEEF-vdW relaxation in a fixed cell for the elastic constants, 7 runs (24 atoms, 48 k-points): from 4.7 min (2 steps) to 15 min (5 steps) on 32 vCPUs (AMD EPYC), summing to 67 min.", "Together these used 36 vCPU-hours."]}}